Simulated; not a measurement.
{"formula": "Ca2IrSn8", "space_group": "P4/mmm", "property": "plasma frequency and Fermi velocity", "method": {"name": "r²SCAN", "program": "The DFT code and BoltzTraP2 26.3.1", "known_error": "In our tests on 28 metals, its plasma frequencies missed the measured ones by 13% in the median and were mostly too high, most of all in the magnets Fe and FeSn, at 1.7 and 2.6 times the measured."}, "notes": ["BoltzTraP2 interpolated the bands from 1245 irreducible k-points. The sums over the Fermi surface are at 300 K, without spin–orbit coupling. The plasma frequency is Drude's, unscreened. All electrons are taken to have one mean free path λ, which isn't calculated. Correlations that make electrons heavier are left out.", "The remaining notes are on the crystal's structure and ground state.", "r²SCAN puts grey tin, the reference for Sn, about 0.1 eV per atom too far below white tin, the metal (against the real difference in Mehl et al., arXiv:2010.07168). So a metal's formation energy can be about 0.1 eV too high for each Sn atom, as our fit to measured intermetallics also finds, with a wide scatter. That changes its energy above the hull only where elemental Sn is a competing phase."], "structure": {"cell": {"a": 4.692, "c": 12.58}, "sites": [["Ca", "2g", 0, 0, 0.3069], ["Ir", "1a", 0, 0, 0], ["Sn", "2e", 0, 0.5, 0.5], ["Sn", "2h", 0.5, 0.5, 0.3044], ["Sn", "4i", 0, 0.5, 0.1209]], "relaxed_in": "r²SCAN", "starting_structure": "a calculated one from the Alexandria database"}, "values": {"plasma_frequency_eV": 3.33, "rms_fermi_velocity_1e5_m_per_s": 6.4, "resistivity_times_mean_free_path_1e-16_ohm_m2": 30.6, "lowest_plasma_frequency_eV": 2.7, "highest_plasma_frequency_eV": 3.61, "resistivity_times_mean_free_path_along_best_axis_1e-16_ohm_m2": 26.5, "resistivity_times_mean_free_path_along_worst_axis_1e-16_ohm_m2": 44.2}, "ground_state": {"method": "r²SCAN", "program": "dft", "energy_above_hull_meV_per_atom": 85, "magnetic_order": "none"}, "notes_on_the_results": {"notes": ["The plasma frequency is 3.61 eV in the ab plane and 2.70 along c, with a root mean square of 3.33. On their own k-mesh, these sums have 0.26 states per eV and atom at the Fermi level.", "The resistivity times λ is 26.5 × 10⁻¹⁶ Ω m² in the ab plane and 44.2 along c, with a harmonic mean of 30.6."]}, "run_times": {"this_property": ["r²SCAN single point with band energies (11 atoms, 196 k-points, bands at 40 k-points): 33 s on 4 vCPUs (Intel Xeon).", "r²SCAN single point with band energies, 8 runs (11 atoms, 196 k-points): from 12 s (bands at 90 k-points) to 64 s (bands at 320 k-points) on 16 vCPUs, summing to 3.3 min.", "BoltzTraP2, band interpolation and Boltzmann transport, 5 runs (11 atoms, 6 bands): from 3 s (40 irreducible k-points) to 12 s (1,245 irreducible k-points) on 4 vCPUs (AMD EPYC), summing to 28 s.", "Together these used 57 vCPU-minutes."]}}